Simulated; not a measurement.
{"formula": "CaHfO3", "space_group": "R-3", "property": "vacancy", "of": {"defect": "O vacancy", "charge": 0}, "method": {"name": "r²SCAN supercell, relaxed in a fixed cell", "program": "dft", "known_error": "In 25 pure metals the vacancy's energy was 0.3 eV from the measured one on average and up to 1.1 eV off, and O's in twelve oxides 0.8 eV and up to 1.9; no alloy or metallic compound was checked, and of magnetic compounds only two oxides, whose O vacancies were 0.3 and 0.9 eV too high."}, "notes": ["It is in a supercell of 80 atoms that repeats every 11.1 Å.", "In the compound the chemical potential of O is at most its element's, and wherever it is lower, the vacancy costs less by as much.", "Only the neutral defect was calculated, though in a crystal with a gap a charged one may cost less.", "The values leave out spin–orbit coupling.", "The remaining notes are on the crystal's structure and ground state.", "The gap in r²SCAN is typically 20 to 30% too narrow, by our tests."], "caution": "The crystal's structure or ground state is in some doubt; see the notes after the results.", "structure": {"cell": {"a": 5.541, "c": 15.222}, "sites": [["Ca", "6c", 0, 0, 0.1382], ["Hf", "6c", 0, 0, 0.3495], ["O", "18f", 0.0204, 0.3912, 0.9235]], "relaxed_in": "r²SCAN", "starting_structure": "a calculated one from the Open Quantum Materials Database"}, "values": {"formation_energy_with_its_atom_put_in_its_element_eV": 7.06, "the_same_with_no_atom_moved_eV": 7.11, "element_as": "O₂ molecules", "change_of_net_moment_muB": 0.0}, "ground_state": {"method": "r²SCAN", "program": "dft", "energy_above_hull_meV_per_atom": 31, "magnetic_order": "none"}, "notes_on_the_results": {"notes": ["Relaxing moves the nearest atoms: 2 Hf by 0.02 Å outwards on average; 2 Ca by 0.02 Å outwards on average.", "The crystal's gap in r²SCAN is 5.66 eV, and the vacancy leaves 2.0 electrons in it, about 3.4 eV above the valence band. Its empty levels lie down to about 0.2 eV under the conduction band.", "A learned potential (PET-OMat) gave DFT its first guess, and found no other low minimum by pushing the atoms around this vacancy.", "The remaining notes are on the crystal's structure and ground state.", "The crystal lies 31 meV per atom above another structure of this formula, one from the Materials Project in space group Pnma."]}, "run_times": {"this_property": ["The learned potential PET-OMat, relaxations of a supercell with a vacancy (79 atoms, 1 defect position): 52 s on 16 vCPUs (AMD EPYC).", "r²SCAN relaxation in a fixed cell, 2 runs (9 k-points): 49 s (80 atoms, 4 steps) and 70 s (79 atoms, 6 steps) on 16 vCPUs (Intel Xeon).", "r²SCAN single point, 4 runs (79 atoms): from 40 s (9 k-points) to 1.7 min (9 k-points, spin-polarised) on 16 vCPUs (Intel Xeon), summing to 5.1 min.", "r²SCAN single point, 2 runs (10 atoms): 8 s (72 k-points) and 10 s (128 k-points) on 4 vCPUs (Intel Xeon).", "Together these used 2.1 vCPU-hours.", "Its runs, timed or not, include those on the perfect crystal, but not any shared ones behind its element's energy."]}}